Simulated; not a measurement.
{"formula": "BaMoO4", "space_group": "I4_1/a", "property": "how the gap and the moments change with volume and pressure", "method": {"name": "a calculation under pressure, starting from the crystal as relaxed in optB88-vdW", "program": "VASP 6.6.1", "run_in": "optB88-vdW", "as_run": ["VASP calculated the response to pressure, in optB88-vdW."], "in_general": "The crystal is held at 2% less and more volume, or 1% if its gap is narrow, with its shape and atoms relaxed, in the ground state's own method and magnetic order. The gap is that method's own, and not a hybrid's. No slope counts where the two sides differ widely, as when another band edge or spin state takes over. Our DFT code or VASP gives each cell's forces, stress, moments and levels. Our DFT code relaxes the atoms, and our own scripts do so for VASP, whose stress they correct for its cutoff. They also choose the cells and take differences."}, "structure": {"origin_choice": 2, "cell": {"a": 5.613, "c": 12.786}, "sites": [["Ba", "4a", 0, 0.25, 0.125], ["Mo", "4b", 0, 0.25, 0.625], ["O", "16f", 0.122, 0.0158, 0.7028]], "relaxed_in": "optB88-vdW", "starting_structure": "a measured one from the Crystallography Open Database"}, "values": {"gap's_slope_with_the_logarithm_of_the_volume_in_eV": -0.18, "gap's_slope_with_pressure_in_meV_per_GPa": 2.8, "least_direct_gap's_slope_with_the_logarithm_of_the_volume_in_eV": -0.18, "growth_of_the_moments_for_1%_more_volume_in_%": null, "bulk_modulus_under_hydrostatic_pressure_in_GPa": 64}, "notes_on_the_results": {"notes": ["VASP calculated the response to pressure, in optB88-vdW.", "Under pressure: with 2% less and more volume (steps of 0.02 in ln V), and the shape and atoms relaxed, the pressure changes by +1.34 and −1.20 GPa, which is a bulk modulus of 63.6 GPa. Each 1% of volume changes a by 0.28% and c by 0.43%.", "The optB88-vdW gap changes by +4 meV when squeezed and by −3 meV when stretched, so dE/d ln V is −0.18 eV and dE/dP is 2.8 meV per GPa.", "The gap stays direct, so the least direct gap has the same slope."]}, "run_times": {"this_calculation": ["The learned potential PET-OMat, finite-difference Hessian to precondition DFT's relaxation, 7 runs (12 atoms): 8 to 12 s each on 4 vCPUs (AMD EPYC), summing to 69 s.", "VASP, optB88-vdW relaxation in a fixed cell, 7 runs (12 atoms, 200 k-points): from 1.9 min (1 step) to 6.7 min (3 steps) on 16 vCPUs, summing to 25 min.", "VASP, optB88-vdW single point with band energies, 3 runs (12 atoms, 4×4×4 k-mesh): from 1.8 min (bands at 44 k-points) to 1.8 min (bands at 24 k-points) on 16 vCPUs, summing to 5.3 min.", "Together these used 8.2 vCPU-hours."]}}